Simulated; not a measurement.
{"formula": "BaMg9Pt2", "space_group": "I4_1/amd", "property": "orbital make-up of the electronic states", "method": {"name": "r²SCAN, with Löwdin's projections of the states", "program": "our DFT code", "known_error": "In our tests on 61 crystals, our DFT code and VASP agreed within 0.05 eV on a centre and 1 point on a share nine times in ten, but another choice of orbitals often changes a share by 10 to 60% of itself, and typically moves a centre by 0.1 eV, or by 0.3 for an early metal's d and 0.7 for a metal's p."}, "notes": ["Our DFT code projects the states on free atoms' orbitals, made orthogonal by Löwdin's method, and our own script averages over energy, so counts and shares are approximate.", "A shell's centre is the mean energy of the middle 80% of its filled states, over all its element's atoms, and its marks are the means around their 10% and 90% points. Its count includes its share of the bonds, so a formally empty shell has one too.", "Energies are from the Fermi level, and states are counted down to −12 eV, or −17 for Ba 5p. A shell may have gaps between its marks, so its centre is a mean and needn't be a level. Weight in a distant band can pull a mark far out, and the centre too.", "Densities of states are of both spins, and are converged to about 5%, except beside narrow peaks and in dips. Those at the Fermi level are averaged over about 0.1 eV, so beside a steep edge they take in its tail.", "The empty d shell of Ba is projected on for the shares, and not for the counts.", "The d shell of Ba is wide enough to take in part of the neighbours' states, so its weight at the Fermi level can be too high.", "These states are calculated without spin–orbit coupling, which would split Ba 5p and Pt 5d."], "caution": "Some of these results are doubtful; see the notes after them.", "values": {"filled_shells": {"Ba 5p": {"electrons_per_atom": 6.0, "centre_eV": -13.95, "lower_mark_eV": -14.0, "upper_mark_eV": -13.9}, "Pt 5d": {"electrons_per_atom": 9.5, "centre_eV": -3.25, "lower_mark_eV": -4.1, "upper_mark_eV": -2.3}}, "states_at_the_fermi_level_per_eV_per_atom": 0.6, "mean_states_per_eV_per_atom_in_ranges_from_the_fermi_level": {"−1.5 to 0 eV": 0.4, "−0.3 to 0 eV": 0.51, "0 to 0.3 eV": 0.55, "0 to 1.5 eV": 0.38}, "shares_at_the_fermi_level_percent": {"Ba 5d": 20, "Pt 5d": 6, "the rest": 73}, "states_at_the_fermi_level_per_eV_per_atom_of_its_element": {"Ba 5d": 1.47, "Pt 5d": 0.22}}, "structure": {"origin_choice": 2, "cell": {"a": 11.749, "c": 7.767}, "sites": [["Ba", "4a", 0, 0.75, 0.125], ["Mg", "4b", 0, 0.25, 0.375], ["Mg", "32i", 0.1237, 0.0507, 0.2012], ["Pt", "8d", 0, 0, 0.5]], "relaxed_in": "r²SCAN", "starting_structure": "a calculated one from the Alexandria database"}, "ground_state": {"method": "r²SCAN", "program": "our DFT code", "energy_above_hull_meV_per_atom": 23, "magnetic_order": "none"}, "notes_on_the_results": {"notes": ["Within 1.5 eV of the Fermi level the density of states, per eV and atom and averaged over about 0.1 eV, is highest (0.63) at +0.05 eV. It stays above half of that from −1.08 to +0.68 eV. Within 1.5 eV of the Fermi level it is lowest (0.29) at +0.90 eV.", "The rest of the states lies in shells that aren't named, such as most elements' outer s, or in no orbital, as between the atoms. At the Fermi level it is so large that the named shells are a poor description. Most metals' empty p shells aren't projected on, so their neighbours' counts and shares take in part of that weight."]}, "run_times": {"this_property": ["Our DFT code, r²SCAN single point with density of states, 2 runs (24 atoms, 6×6×6 k-mesh, 10×10×10 k-mesh for the density of states): 64 to 66 s each on 16 vCPUs (AMD EPYC).", "Of these, the runs added for the analysis of the shells (methods run: r²SCAN) used 18 vCPU-minutes.", "Of these, the runs added for the analysis of the Fermi level (methods run: r²SCAN) used 17 vCPU-minutes.", "A calculation may also rest on runs that weren't added for it."]}}